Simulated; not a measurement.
{"formula": "Ba3Er2O5Cl2", "space_group": "I4/mmm", "property": "Bader charges", "method": {"name": "r²SCAN, with Bader's analysis of the density", "program": "our DFT code", "known_error": "In our tests on ten compounds of lanthanides with 4f in the core, our DFT code's charge on the lanthanide was 0.03 to 0.08 e higher than VASP's, and no other element's differed by more."}, "notes": ["A Bader charge is not an oxidation state: in a salt it's usually smaller, and in an alloy it also counts how the atoms share the space.", "Our own script averages the atoms' charges, and gives any maximum of the density on a bond between two like atoms of a non-metal or metalloid to those atoms.", "The remaining notes are on the crystal's structure and ground state.", "Er is calculated as trivalent, with its 4f electrons held in the core, so their moment and levels are left out. Its PAW file is pslibrary's, regenerated with an added f projector that was set by agreement with VASP.", "The gap in r²SCAN is usually too narrow, but the 4f levels that are left out, above all Pr's and Tb's, can really lie inside a wide gap, and make the real one narrower still."], "structure": {"cell": {"a": 4.386, "c": 24.819}, "sites": [["Ba", "2a", 0, 0, 0], ["Ba", "4e", 0, 0, 0.1612], ["Er", "4e", 0, 0, 0.4154], ["O", "2b", 0, 0, 0.5], ["O", "8g", 0, 0.5, 0.0956], ["Cl", "4e", 0, 0, 0.2954]], "relaxed_in": "r²SCAN", "starting_structure": "a calculated one from the Open Quantum Materials Database"}, "values": {"mean_charges_e": {"Ba": 1.56, "Er": 2.11, "O": -1.45, "Cl": -0.82}, "mean_basin_volumes_Å3": {"Ba": 24.8, "Er": 12.7, "O": 15.5, "Cl": 30.8}}, "ground_state": {"method": "r²SCAN", "program": "our DFT code", "energy_above_hull_meV_per_atom": 0, "magnetic_order_without_4f_moments": "none"}, "run_times": {"this_property": ["Our DFT code, r²SCAN single point with Bader charges (12 atoms, 144 k-points): 14 s on 4 vCPUs (AMD EPYC)."]}}